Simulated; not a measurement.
{"material": "amorphous SiO₂/largely crystalline HfO₂ with an oxide layer of W, at 3.6×10¹⁴ cations/cm²", "family": "thinner and thicker dipole layers between amorphous silica and largely crystalline hafnia", "design": {"dopant": "W", "codopant": null, "share": 50, "cations": 4}, "added_cations_1e14_per_cm2": {"W": 3.63}, "method": "Learned potentials made this structure. NEP89 quenched the two films, and PET-MAD relaxed them, and then, with every mass set to 25 u, melted the middle of the stack at 5000 K, held it at 3200 K for 4.5 ps, cooled it to 1400 K in 9 ps and then to 100 K, and relaxed it. r²SCAN at 500 eV (PAW, Γ point, dipole correction) then relaxed it for up to 12 steps, towards 0.12 eV/Å. Atoms tagged 0 stayed where the potentials put them, and those tagged 2 moved as one body. The undoped stacks' and crystalline oxides' values were calculated beforehand in the DFT code, with the same PAW files. A threshold shift is the vacuum step of a blank, which is the same stack with a layer of HfO₂, less this stack's. The blank's layer has as many cations as this one. What HSE06 adds to the blank is taken from a blank with eight. No cell was tested for whether bonds still join the silica to the hafnia.", "check_against_measurements": "At this dose the method failed its check. With La, Al and Y, mean shifts from the blank were 0.165 V off, where predicting no shift gives 0.166, though the three came out in the measured order. From the stack with no layer, which wasn't the check's zero, they were 0.05 V off. The measured values were interpolated or scaled from other doses, and the other elements and quantities are unchecked at this one. No measured shift was compared for W.", "limits": "There is no silicon channel, gate metal or fixed charge, and the layer was put at the interface by hand. The potentials have no explicit long-range electrostatics. PET-MAD's energies favour large dipoles more than r²SCAN's do, so it probably exaggerates differences between layers. The slab's free faces can set its gap. The melt's height is fixed by an assumed volume for each oxide, which the added thickness mostly repeats.", "note": "This is one small glass. Its step scatters from glass to glass by 0.6 to 1.2 V, depending on the layer, so only the mean of many is a prediction. A state's shares are as the DFT code divides it among the atoms, and another division would give other shares.", "zero_of_the_shifts": "The blank only adds HfO₂ to HfO₂, which should shift nothing, yet its vacuum step lies 0.21 ± 0.05 V from that of the stack with no layer, for an unknown cause. So the zero of these shifts is unsure by about that much, and those from the blank were mostly more negative than the measured ones. This layer's mean shift is negative from the blank and positive from the stack with no layer, so the calculation doesn't show which way it moves a threshold.", "threshold_shift_of_all_cells_V": {"mean": -0.189, "standard_error": 0.075, "cells": 126, "mean_from_the_stack_with_no_layer": 0.023}, "r2SCAN": {"vacuum_step_hafnia_less_silica_eV": -0.858, "slab_gap_eV": 2.611, "highest_filled_state_shares": {"O": 0.95, "Si": 0.0, "Hf": 0.05, "W": 0.0}, "lowest_empty_state_shares": {"O": 0.4, "Si": 0.01, "Hf": 0.02, "W": 0.58}, "threshold_shift_V": -1.028, "largest_force_left_eV_per_angstrom": 0.099, "dopants": {"W": {"effective_coordination_number": 4.38, "oxygen_bond_angstrom": 1.825, "share_of_its_oxygens_on_Si": 0.19, "share_of_its_oxygens_on_Hf": 0.62}}, "Si_O_Si_bridges": 45, "oxygens_on_one_Si": 6, "O_O_bonds": 0}, "structure_from_the_learned_potentials": {"cell_angstrom": [10.5, 10.5, 29.0], "elements": "O O Si O Si Si Si O O O O Si O O O O O O O Si O Si O Si O Si Si O O Si O Si O O O O O Si O O Si O Si Si O O Si O O O O Si Si O O O Si O Si O O O O O O O O Si O Si Si O Hf O O Hf O Hf O O Hf O Hf O O O O O Hf Hf O O Hf O O O O Hf O O Hf O O O O O O O Hf Hf O O O O Hf O Hf O Hf Hf O O Hf Hf Hf O O Hf O O Hf O Hf O O O O Hf O Hf O O O O O O O O O O W O O W O W O O O W", "tags": "0111000110110110100101010110110110111100010001011111101100011000100111012211111112222121122112112121121111221221212222211222112122222111221121211111111111111111", "positions_angstrom": [[1.367, 3.552, 9.088], [0.125, 5.153, 10.485], [6.912, 4.846, 9.607], [6.245, 5.746, 10.822], [2.68, 0.043, 7.292], [1.785, 3.06, 7.591], [7.221, 2.867, 5.976], [4.516, 9.047, 13.127], [8.859, 9.137, 10.994], [1.906, 1.447, 7.524], [6.337, 10.048, 11.425], [3.432, 8.104, 12.338], [5.672, 4.278, 8.68], [0.77, 8.078, 15.836], [3.856, 6.561, 12.53], [3.459, 10.0, 8.638], [4.533, 3.851, 12.792], [0.466, 3.497, 6.666], [2.461, 7.602, 8.618], [5.352, 2.538, 13.256], [6.526, 1.433, 5.575], [1.284, 9.959, 13.296], [8.234, 2.994, 7.328], [7.695, 10.16, 10.546], [9.153, 5.465, 6.598], [7.07, 6.262, 12.136], [7.956, 2.542, 11.439], [6.089, 9.77, 6.809], [8.264, 1.16, 10.67], [5.615, 10.275, 12.845], [8.081, 5.749, 8.917], [10.467, 8.985, 10.903], [1.0, 2.934, 11.728], [5.876, 3.805, 6.189], [1.239, 1.024, 16.535], [0.354, 7.498, 11.501], [6.516, 7.433, 13.033], [1.315, 4.062, 10.594], [10.291, 7.312, 7.912], [7.688, 7.738, 7.387], [4.943, 3.433, 7.5], [2.211, 0.666, 13.934], [8.811, 6.591, 7.719], [9.366, 3.856, 6.446], [3.839, 0.305, 6.145], [3.601, 8.466, 10.781], [5.399, 0.698, 6.541], [2.645, 4.764, 11.226], [8.592, 6.414, 11.636], [9.082, 2.85, 12.536], [2.1, 8.546, 13.147], [10.134, 6.048, 11.738], [0.034, 3.341, 12.984], [5.242, 8.067, 8.599], [7.741, 3.651, 10.305], [6.657, 3.776, 17.764], [3.756, 8.474, 9.17], [8.5, 3.417, 5.057], [6.584, 8.789, 7.976], [4.686, 1.104, 12.904], [10.491, 5.017, 13.017], [1.533, 9.385, 6.996], [3.312, 3.668, 7.289], [7.314, 9.8, 9.025], [6.651, 2.442, 12.344], [0.505, 9.265, 9.389], [5.182, 1.82, 7.732], [0.964, 1.126, 14.95], [0.446, 2.602, 14.383], [3.427, 5.005, 12.618], [1.046, 8.33, 8.175], [0.667, 10.126, 11.81], [8.36, 9.598, 22.409], [4.862, 0.533, 23.936], [6.571, 6.285, 18.43], [1.588, 0.151, 18.361], [4.782, 6.737, 20.021], [4.805, 5.189, 18.589], [8.466, 6.899, 19.987], [2.909, 3.95, 18.292], [9.977, 2.856, 19.86], [10.108, 5.466, 22.127], [1.356, 4.346, 22.413], [3.11, 0.21, 22.124], [3.108, 5.457, 22.118], [8.464, 9.376, 20.198], [10.11, 0.215, 22.116], [3.455, 1.045, 18.893], [1.377, 5.304, 18.546], [6.61, 6.933, 23.509], [1.358, 0.532, 23.937], [1.393, 5.484, 16.428], [4.782, 10.128, 18.128], [1.356, 2.974, 23.887], [2.968, 9.144, 18.145], [8.428, 4.175, 20.28], [4.855, 2.975, 23.891], [8.394, 5.377, 18.684], [3.108, 2.931, 21.931], [4.808, 9.276, 20.127], [8.434, 10.352, 18.267], [8.357, 5.785, 23.943], [6.384, 6.433, 15.553], [1.357, 4.099, 20.311], [1.365, 6.8, 19.942], [1.125, 1.656, 19.588], [10.109, 8.188, 21.93], [6.609, 8.187, 21.926], [6.581, 7.864, 19.847], [10.11, 6.936, 23.515], [4.859, 5.784, 23.932], [3.208, 6.445, 18.037], [10.11, 2.939, 21.929], [5.405, 1.432, 17.29], [3.11, 6.93, 23.506], [3.109, 8.183, 21.922], [10.111, 1.682, 23.511], [6.611, 0.214, 22.119], [6.61, 1.68, 23.514], [2.982, 2.751, 19.847], [6.674, 9.366, 18.439], [8.36, 0.532, 23.937], [1.359, 9.597, 22.408], [3.11, 1.68, 23.515], [10.205, 8.151, 19.847], [4.664, 3.986, 20.174], [8.359, 8.227, 23.882], [3.102, 7.906, 19.784], [4.858, 8.225, 23.88], [8.361, 2.974, 23.885], [4.859, 4.342, 22.412], [6.61, 5.462, 22.121], [8.36, 4.349, 22.414], [1.438, 9.362, 20.263], [10.164, 6.896, 18.094], [10.145, 4.198, 18.35], [1.362, 8.226, 23.881], [4.861, 9.596, 22.408], [5.072, 9.249, 16.39], [5.628, 8.293, 14.814], [1.361, 5.784, 23.938], [0.07, 10.325, 14.374], [6.604, 2.935, 21.934], [3.729, 7.284, 15.2], [5.659, 2.576, 14.86], [8.736, 5.707, 16.633], [7.272, 5.02, 13.237], [9.086, 6.784, 14.57], [7.827, 3.744, 15.421], [8.616, 8.788, 16.57], [7.753, 5.483, 14.975], [8.755, 1.497, 19.208], [6.512, 9.998, 14.14], [6.617, 2.469, 16.497], [7.93, 1.292, 16.676], [9.737, 7.459, 16.274], [10.303, 9.616, 18.336], [2.706, 4.971, 14.115], [4.424, 4.806, 16.395], [3.063, 5.747, 15.774]]}, "structure_after_r2SCAN": {"cell_angstrom": [10.5, 10.5, 29.0], "elements": "O O Si O Si Si Si O O O O Si O O O O O O O Si O Si O Si O Si Si O O Si O Si O O O O O Si O O Si O Si Si O O Si O O O O Si Si O O O Si O Si O O O O O O O O Si O Si Si O Hf O O Hf O Hf O O Hf O Hf O O O O O Hf Hf O O Hf O O O O Hf O O Hf O O O O O O O Hf Hf O O O O Hf O Hf O Hf Hf O O Hf Hf Hf O O Hf O O Hf O Hf O O O O Hf O Hf O O O O O O O O O O W O O W O W O O O W", "tags": "0111000110110110100101010110110110111100010001011111101100011000100111012211111112222121122112112121121111221221212222211222112122222111221121211111111111111111", "positions_angstrom": [[1.367, 3.552, 9.088], [0.215, 5.246, 10.463], [6.884, 4.89, 9.607], [6.229, 5.867, 10.758], [2.68, 0.043, 7.292], [1.785, 3.06, 7.591], [7.221, 2.867, 5.976], [4.517, 9.139, 13.092], [8.879, 9.23, 11.016], [1.906, 1.447, 7.524], [6.329, 10.102, 11.388], [3.439, 8.175, 12.33], [5.672, 4.278, 8.68], [0.737, 8.186, 15.696], [3.903, 6.644, 12.511], [3.459, 10.0, 8.638], [4.653, 3.941, 12.663], [0.466, 3.497, 6.666], [2.461, 7.602, 8.618], [5.377, 2.602, 13.214], [6.526, 1.433, 5.575], [1.309, 10.048, 13.264], [8.234, 2.994, 7.328], [7.694, 10.212, 10.53], [9.153, 5.465, 6.598], [7.098, 6.366, 12.053], [7.982, 2.579, 11.452], [6.089, 9.77, 6.809], [8.238, 1.221, 10.623], [5.609, 10.371, 12.798], [8.081, 5.749, 8.917], [10.481, 9.055, 10.91], [1.162, 3.073, 11.754], [5.876, 3.805, 6.189], [1.207, 1.098, 16.483], [0.365, 7.582, 11.532], [6.555, 7.543, 12.945], [1.406, 4.156, 10.563], [10.291, 7.312, 7.912], [7.688, 7.738, 7.387], [4.943, 3.433, 7.5], [2.236, 0.746, 13.917], [8.811, 6.591, 7.719], [9.366, 3.856, 6.446], [3.839, 0.305, 6.145], [3.59, 8.515, 10.77], [5.399, 0.698, 6.541], [2.764, 4.873, 11.113], [8.617, 6.473, 11.531], [9.215, 2.908, 12.406], [2.11, 8.624, 13.137], [10.159, 6.122, 11.706], [0.114, 3.44, 12.948], [5.242, 8.067, 8.599], [7.648, 3.7, 10.366], [6.673, 3.814, 17.684], [3.756, 8.474, 9.17], [8.5, 3.417, 5.057], [6.584, 8.789, 7.976], [4.68, 1.204, 12.78], [10.506, 5.106, 12.986], [1.533, 9.385, 6.996], [3.312, 3.668, 7.289], [7.314, 9.8, 9.025], [6.792, 2.419, 12.506], [0.505, 9.265, 9.389], [5.182, 1.82, 7.732], [0.967, 1.217, 14.9], [0.479, 2.703, 14.354], [3.512, 5.075, 12.538], [1.046, 8.33, 8.175], [0.725, 10.211, 11.762], [8.306, 9.592, 22.278], [4.808, 0.528, 23.806], [6.514, 6.324, 18.301], [1.537, 0.161, 18.284], [4.732, 6.752, 19.899], [4.762, 5.217, 18.475], [8.424, 6.899, 19.84], [2.844, 3.979, 18.149], [9.933, 2.877, 19.73], [10.053, 5.46, 21.997], [1.301, 4.341, 22.282], [3.056, 0.204, 21.994], [3.054, 5.452, 21.988], [8.422, 9.378, 20.066], [10.056, 0.21, 21.986], [3.405, 1.077, 18.778], [1.311, 5.326, 18.404], [6.556, 6.928, 23.379], [1.304, 0.526, 23.807], [1.352, 5.571, 16.273], [4.732, 10.165, 18.044], [1.301, 2.969, 23.756], [2.924, 9.169, 18.035], [8.376, 4.176, 20.15], [4.8, 2.97, 23.76], [8.313, 5.361, 18.557], [3.053, 2.926, 21.8], [4.752, 9.283, 20.012], [8.39, 10.374, 18.131], [8.303, 5.78, 23.813], [6.379, 6.472, 15.425], [1.297, 4.123, 20.171], [1.317, 6.808, 19.815], [1.08, 1.673, 19.491], [10.054, 8.183, 21.8], [6.554, 8.181, 21.796], [6.542, 7.882, 19.72], [10.055, 6.93, 23.385], [4.805, 5.779, 23.802], [3.156, 6.472, 17.901], [10.056, 2.934, 21.799], [5.405, 1.467, 17.239], [3.056, 6.925, 23.375], [3.055, 8.178, 21.791], [10.056, 1.677, 23.38], [6.556, 0.209, 21.989], [6.556, 1.675, 23.384], [2.922, 2.786, 19.714], [6.628, 9.417, 18.35], [8.306, 0.527, 23.806], [1.305, 9.592, 22.278], [3.055, 1.675, 23.384], [10.149, 8.162, 19.716], [4.615, 3.994, 20.035], [8.304, 8.222, 23.752], [3.05, 7.911, 19.66], [4.804, 8.22, 23.75], [8.307, 2.968, 23.754], [4.804, 4.337, 22.281], [6.556, 5.456, 21.99], [8.305, 4.344, 22.284], [1.382, 9.372, 20.134], [10.162, 6.934, 17.955], [10.086, 4.221, 18.212], [1.307, 8.22, 23.751], [4.806, 9.591, 22.278], [5.039, 9.279, 16.314], [5.657, 8.367, 14.751], [1.307, 5.779, 23.808], [0.066, 10.439, 14.295], [6.55, 2.93, 21.803], [3.734, 7.322, 15.11], [5.54, 2.636, 14.836], [8.708, 5.746, 16.522], [7.289, 5.104, 13.122], [9.1, 6.817, 14.464], [7.769, 3.77, 15.296], [8.546, 8.781, 16.44], [7.755, 5.515, 14.874], [8.725, 1.507, 19.076], [6.498, 10.102, 14.098], [6.59, 2.504, 16.414], [7.918, 1.337, 16.539], [9.739, 7.506, 16.159], [10.251, 9.632, 18.203], [2.762, 4.986, 14.015], [4.425, 4.856, 16.308], [3.059, 5.797, 15.689]]}, "run_times": ["melt and quench of 2 cells with the learned potential PET-MAD, 64 runs (160 atoms): 2,167 to 4,503 s each on 4 vCPUs (AMD EPYC, Intel Xeon).", "r²SCAN relaxation, 128 runs (160 atoms): 120 to 863 s each on 16 vCPUs (AMD EPYC, Intel Xeon).", "HSE06 single point, 4 runs (160 atoms): 440 to 1,287 s each on 16 vCPUs (AMD EPYC, Intel Xeon)."]}